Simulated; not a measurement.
{"formula": "MgSb", "space_group": "Pbca", "property": "orbital make-up of the electronic states", "method": {"name": "r²SCAN+rVV10, with Löwdin's projections of the states", "program": "our DFT code", "known_error": "In our tests on 61 crystals, our DFT code and VASP agreed within 0.05 eV on a centre and 1 point on a share nine times in ten, but another choice of orbitals often changes a share by 10 to 60% of itself, and typically moves a centre by 0.1 eV, or by 0.3 for an early metal's d and 0.7 for a metal's p."}, "notes": ["Our DFT code projects the states on free atoms' orbitals, made orthogonal by Löwdin's method, and our own script averages over energy, so counts and shares are approximate.", "A shell's centre is the mean energy of the middle 80% of its filled states, over all its element's atoms, and its marks are the means around their 10% and 90% points. Its count includes its share of the bonds, so a formally empty shell has one too.", "Energies are from the valence-band top, and states are counted down to −17 eV. A shell may have gaps between its marks, so its centre is a mean and needn't be a level. Weight in a distant band can pull a mark far out, and the centre too.", "The shares of the highest filled and the lowest empty state are means over any states that are degenerate with them. Those within 0.3 eV can differ, since a flatter band nearby can outweigh that state.", "The rest of the states lies in shells that aren't named, such as most elements' outer s, or in no orbital, as between the atoms. Most metals' empty p shells aren't projected on, so their neighbours' counts and shares take in part of that weight.", "These states are calculated without spin–orbit coupling, which would split Sb 5p.", "The remaining notes are on the crystal's structure and ground state.", "Without spin–orbit coupling, a narrow gap in r²SCAN+rVV10 of a compound of Sb, Te, Hg or Tl can be too wide as well as too narrow."], "structure": {"cell": {"a": 6.42, "b": 8.471, "c": 7.898}, "sites": [["Mg", "8c", 0.0144, 0.1001, 0.1872], ["Sb", "8c", 0.167, 0.1069, 0.5499]], "relaxed_in": "r²SCAN+rVV10", "starting_structure": "a calculated one from the Alexandria database"}, "values": {"filled_shells": {"Sb 5s": {"electrons_per_atom": 1.8, "centre_eV": -9.29, "lower_mark_eV": -10.7, "upper_mark_eV": -5.9}, "Sb 5p": {"electrons_per_atom": 4.3, "centre_eV": -2.5, "lower_mark_eV": -4.8, "upper_mark_eV": -0.7}}, "shares_within_0.3_eV_of_the_valence_band_top_percent": {"Sb 5p": 94, "Sb 5s": 1, "the rest": 5}, "shares_within_0.3_eV_of_the_conduction_band_bottom_percent": {"Sb 5p": 60, "Sb 5s": 7, "the rest": 32}, "shares_of_the_highest_filled_state_percent": {"Sb 5p": 97, "the rest": 3}, "shares_of_the_lowest_empty_state_percent": {"Sb 5p": 54, "Sb 5s": 9, "the rest": 37}}, "ground_state": {"method": "r²SCAN+rVV10", "program": "our DFT code", "energy_above_hull_meV_per_atom": 48, "magnetic_order": "none"}, "run_times": {"this_property": ["Our DFT code, r²SCAN+rVV10 single point with density of states (16 atoms, 80 k-points, 441-point k-mesh for the density of states): 38 s on 16 vCPUs (AMD EPYC)."]}}